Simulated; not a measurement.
{"series": "The ions of MCl4(NEtMe), in the gas", "what_changes": "the central atom, M", "about": "These values are gathered from the members' own records, and the series may have further members that aren't given here. A pair of members is compared in the methods that have both. The methods disagree on it if two put it in opposite orders, each by more than any stated margin, and it's otherwise too close to tell if one is within that margin. Signs are counted likewise. A percentage is null where the mean size is within the margin. Agreement between methods doesn't show that they're right.", "quantities": [{"quantity": "the vertical ionisation energy, in eV", "methods_and_checks": ["Single points in PySCF, in a triple-zeta basis with diffuse functions (quadruple zeta for CCSD(T)), on ωB97X-D3(BJ) structures, with a shared spin–orbit shift and, unless the value is vertical, zero-point energy. A member may never have been made. The check that follows covers only the members that are marked as within it. On 24 measured vertical ionisation energies of transition metals' compounds (d⁰ and d¹⁰ halides and oxides, metallocenes and two carbonyls), ωB97M-V is off by a mean of 0.22 eV (2.3%), which passes the limit of 5% that was set beforehand, as do its trends."], "members": [{"member": "NbCl4(NEtMe)", "ωB97M-V": 9.7, "PBE0-D3(BJ)": 9.42, "r²SCAN-D4": 9.22, "B2GP-PLYP-D3(BJ)": 9.69}, {"member": "TaCl4(NEtMe)", "ωB97M-V": 9.69, "PBE0-D3(BJ)": 9.43, "r²SCAN-D4": 9.24, "B2GP-PLYP-D3(BJ)": 9.71}, {"member": "MoCl4(NEtMe)", "note": "ωB97M-V lies 0.31 eV outside the other functionals' range for this value, so the main value is unsure. In smaller compounds of transition metals where it did so, CCSD(T) usually lay towards the others.", "ωB97M-V": 8.59, "PBE0-D3(BJ)": 8.28, "r²SCAN-D4": 7.93, "B2GP-PLYP-D3(BJ)": 7.9}], "agreement": {"margin": 0.05, "all methods": {"on_each_member's_sign": {"agree": 3, "disagree": 0}, "on_each_pair's_order": {"agree": 2, "disagree": 0, "too_close_to_tell": 1}}, "PBE0-D3(BJ) against ωB97M-V": {"on_each_member's_sign": {"agree": 3, "disagree": 0}, "on_each_pair's_order": {"agree": 2, "disagree": 0, "too_close_to_tell": 1}, "mean_difference": -0.283, "mean_absolute_difference_as_percent_of_the_mean_size": 3.0, "mean_absolute_difference_in_changes_between_members_as_percent_of_their_mean_size": 4.5}, "r²SCAN-D4 against ωB97M-V": {"on_each_member's_sign": {"agree": 3, "disagree": 0}, "on_each_pair's_order": {"agree": 2, "disagree": 0, "too_close_to_tell": 1}, "mean_difference": -0.53, "mean_absolute_difference_as_percent_of_the_mean_size": 5.7, "mean_absolute_difference_in_changes_between_members_as_percent_of_their_mean_size": 18.9}, "B2GP-PLYP-D3(BJ) against ωB97M-V": {"on_each_member's_sign": {"agree": 3, "disagree": 0}, "on_each_pair's_order": {"agree": 2, "disagree": 0, "too_close_to_tell": 1}, "mean_difference": -0.227, "mean_absolute_difference_as_percent_of_the_mean_size": 2.6, "mean_absolute_difference_in_changes_between_members_as_percent_of_their_mean_size": 64.0}}}, {"quantity": "the adiabatic ionisation energy, in eV", "methods_and_checks": ["Single points in PySCF, in a triple-zeta basis with diffuse functions (quadruple zeta for CCSD(T)), on ωB97X-D3(BJ) structures, with a shared spin–orbit shift and, unless the value is vertical, zero-point energy. A member may never have been made. Each ion has the lowest form that any start reached. Other isomers weren't searched for, and may lie lower. The check that follows covers only the members that are marked as within it. On 23 measured adiabatic ionisation energies of transition metals' compounds (small oxides, carbonyls, Cp compounds and three monofluorides), ωB97M-V is off by a mean of 0.22 eV (2.9%), which passes the limit of 5% that was set beforehand, as do its trends."], "members": [{"member": "NbCl4(NEtMe)", "note": "In ωB97M-V the form found of NbCl4(NEtMe)⁺ lies 0.86 eV above NbCl4 and NEtMe⁺ (rearranged), so it's at best metastable, and a loose complex of those would be lower.", "ωB97M-V": 8.42, "PBE0-D3(BJ)": 8.23, "r²SCAN-D4": 8.12, "B2GP-PLYP-D3(BJ)": 8.43}, {"member": "TaCl4(NEtMe)", "note": "In ωB97M-V the form found of TaCl4(NEtMe)⁺ lies 0.08 eV above TaCl4 and NEtMe⁺ (rearranged), so it's at best metastable, and a loose complex of those would be lower.", "ωB97M-V": 8.43, "PBE0-D3(BJ)": 8.25, "r²SCAN-D4": 8.14, "B2GP-PLYP-D3(BJ)": 8.45}, {"member": "MoCl4(NEtMe)", "note": "In ωB97M-V the form found of MoCl4(NEtMe)⁺ lies 1.60 eV above MoCl4 and NEtMe⁺ (rearranged), so it's at best metastable, and a loose complex of those would be lower.", "ωB97M-V": 8.5, "PBE0-D3(BJ)": 8.2, "r²SCAN-D4": 7.93, "B2GP-PLYP-D3(BJ)": 7.89}], "agreement": {"margin": 0.05, "all methods": {"on_each_member's_sign": {"agree": 3, "disagree": 0}, "on_each_pair's_order": {"agree": 0, "disagree": 2, "too_close_to_tell": 1}}, "PBE0-D3(BJ) against ωB97M-V": {"on_each_member's_sign": {"agree": 3, "disagree": 0}, "on_each_pair's_order": {"agree": 0, "disagree": 0, "too_close_to_tell": 3}, "mean_difference": -0.223, "mean_absolute_difference_as_percent_of_the_mean_size": 2.6, "mean_absolute_difference_in_changes_between_members_as_percent_of_their_mean_size": 150.0}, "r²SCAN-D4 against ωB97M-V": {"on_each_member's_sign": {"agree": 3, "disagree": 0}, "on_each_pair's_order": {"agree": 0, "disagree": 2, "too_close_to_tell": 1}, "mean_difference": -0.387, "mean_absolute_difference_as_percent_of_the_mean_size": 4.6, "mean_absolute_difference_in_changes_between_members_as_percent_of_their_mean_size": 350.0}, "B2GP-PLYP-D3(BJ) against ωB97M-V": {"on_each_member's_sign": {"agree": 3, "disagree": 0}, "on_each_pair's_order": {"agree": 0, "disagree": 2, "too_close_to_tell": 1}, "mean_difference": -0.193, "mean_absolute_difference_as_percent_of_the_mean_size": 2.5, "mean_absolute_difference_in_changes_between_members_as_percent_of_their_mean_size": 787.5}}}, {"quantity": "the adiabatic electron affinity, in eV", "methods_and_checks": ["Single points in PySCF, in a triple-zeta basis with diffuse functions (quadruple zeta for CCSD(T)), on ωB97X-D3(BJ) structures, with a shared spin–orbit shift and, unless the value is vertical, zero-point energy. A member may never have been made. Each ion has the lowest form that any start reached. Other isomers weren't searched for, and may lie lower. The check that follows covers only the members that are marked as within it. On 36 measured adiabatic electron affinities of transition metals' compounds (mostly oxides and carbonyls, with only two halides), ωB97M-V is off by a mean of 0.20 eV (9.8%), which passes the limit of 12% that was set beforehand, as do its trends."], "members": [{"member": "NbCl4(NEtMe)", "ωB97M-V": 2.78, "PBE0-D3(BJ)": 2.54, "r²SCAN-D4": 2.38, "B2GP-PLYP-D3(BJ)": 2.45}, {"member": "TaCl4(NEtMe)", "ωB97M-V": 2.12, "PBE0-D3(BJ)": 1.9, "r²SCAN-D4": 1.78, "B2GP-PLYP-D3(BJ)": 1.84}, {"member": "MoCl4(NEtMe)", "ωB97M-V": 3.69, "PBE0-D3(BJ)": 3.43, "r²SCAN-D4": 3.26, "B2GP-PLYP-D3(BJ)": 3.35}], "agreement": {"margin": 0.05, "all methods": {"on_each_member's_sign": {"agree": 3, "disagree": 0}, "on_each_pair's_order": {"agree": 3, "disagree": 0}}, "PBE0-D3(BJ) against ωB97M-V": {"on_each_member's_sign": {"agree": 3, "disagree": 0}, "on_each_pair's_order": {"agree": 3, "disagree": 0}, "mean_difference": -0.24, "mean_absolute_difference_as_percent_of_the_mean_size": 8.4, "mean_absolute_difference_in_changes_between_members_as_percent_of_their_mean_size": 2.5}, "r²SCAN-D4 against ωB97M-V": {"on_each_member's_sign": {"agree": 3, "disagree": 0}, "on_each_pair's_order": {"agree": 3, "disagree": 0}, "mean_difference": -0.39, "mean_absolute_difference_as_percent_of_the_mean_size": 13.6, "mean_absolute_difference_in_changes_between_members_as_percent_of_their_mean_size": 5.7}, "B2GP-PLYP-D3(BJ) against ωB97M-V": {"on_each_member's_sign": {"agree": 3, "disagree": 0}, "on_each_pair's_order": {"agree": 3, "disagree": 0}, "mean_difference": -0.317, "mean_absolute_difference_as_percent_of_the_mean_size": 11.1, "mean_absolute_difference_in_changes_between_members_as_percent_of_their_mean_size": 3.8}}}, {"quantity": "the peak of the total cross section for ionisation by electrons, in Å²", "methods_and_checks": ["The binary-encounter-Bethe (BEB) model, on PySCF's Hartree–Fock orbitals with its threshold moved to DFT's ionisation energy, or on G₀W₀'s levels from ωB97X-D3(BJ). Both have core potentials beyond Ne. On 1 measured peak cross section of a transition metal's compound, BEB on Hartree–Fock's levels is off by 0.30 Å² (2.0%), but that is too few to judge."], "members": [{"member": "NbCl4(NEtMe)", "BEB on Hartree–Fock's levels": 25.3, "BEB on G₀W₀'s levels": 29.5}, {"member": "TaCl4(NEtMe)", "BEB on Hartree–Fock's levels": 25.2, "BEB on G₀W₀'s levels": 29.3}, {"member": "MoCl4(NEtMe)", "BEB on Hartree–Fock's levels": 25.7, "BEB on G₀W₀'s levels": 30.2}], "agreement": {"BEB on G₀W₀'s levels against BEB on Hartree–Fock's levels": {"on_each_member's_sign": {"agree": 3, "disagree": 0}, "on_each_pair's_order": {"agree": 3, "disagree": 0}, "mean_difference": 4.27, "mean_absolute_difference_as_percent_of_the_mean_size": 16.8, "mean_absolute_difference_in_changes_between_members_as_percent_of_their_mean_size": 80.0}}}, {"quantity": "the mean static electronic polarisability, in Å³", "methods_and_checks": ["ωB97M-V without its VV10 term, in PySCF, with all electrons in x2c-TZVPPall and diffuse functions. The polarisability is the electronic part alone, from the dipole in small static fields. The check that follows covers only the members that are marked as within it. On 16 measured polarisabilities (of hydrides, halides, three metallocenes and OsO4), ωB97M-V is off by a mean of 0.31 Å³ (3.6%), which passes the limit of 6% that was set beforehand, as do its trends."], "members": [{"member": "NbCl4(NEtMe)", "ωB97M-V": 22.6}, {"member": "TaCl4(NEtMe)", "ωB97M-V": 22.0}, {"member": "MoCl4(NEtMe)", "ωB97M-V": 22.9}]}]}